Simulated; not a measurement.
{"formula": "ScS", "space_group": "Fm-3m", "property": "surface energy and work function", "of": {"face": "(1 1 1)", "termination": "half a plane of S, with Sc at 1.50 Å beneath it as cut"}, "method": {"name": "r²SCAN on a slab", "program": "dft", "known_error": "In our r²SCAN tests, work functions were 0.2 eV too low on average and up to 0.7 (37 faces of 16 crystals), and five elements' mean surface energies within 21% of measurement; compounds' are untested."}, "notes": ["The surface stress is rough: in our test on one face of a metal, it went from 0.8 to 1.9 N/m with the mesh and the thickness.", "The cut leaves half of one plane on each side, and a face that ends in a whole plane can have very different values.", "The cut breaks 25.5 Sc–S (2.60 Å) and 25.5 Sc–Sc (3.68 Å) bonds per nm², for the two new faces together.", "The slab is bare and stoichiometric. A learned potential (PET-OMat) chose its cut and starting positions, from which r²SCAN relaxed it. A reconstruction may have been missed, and no other thickness was tried.", "The remaining notes are on the crystal's structure and ground state.", "A real form can lie above another if it is made at high pressure or temperature. DFT can also misrank two forms, as r²SCAN puts rutile above anatase, and hcp Co above bcc."], "caution": "The crystal's structure or ground state is in some doubt; see the notes after the results.", "values": {"surface_energy_J_per_m2": 1.28, "work_function_eV": 4.61, "tensile_surface_stress_averaged_over_directions_N_per_m": 1.4, "outer_atoms_move_out_from_slab_middle_A": {"S": -0.07}}, "structure": {"cell": {"a": 5.209}, "sites": [["Sc", "4a", 0, 0, 0], ["S", "4b", 0.5, 0.5, 0.5]], "relaxed_in": "r²SCAN", "starting_structure": "a calculated one from the Materials Project", "slab": {"atoms": 20, "thickness_A": 15.0, "surface_cell": {"a": 3.68, "b": 6.38, "gamma": 90.0}}}, "ground_state": {"method": "r²SCAN", "program": "dft", "energy_above_hull_meV_per_atom": 16, "magnetic_order": "none"}, "notes_on_the_results": {"notes": ["Another cut of this face gives 1.41 J/m², as the mean of its two sides.", "Another cut of this face gives 1.49 J/m².", "The remaining notes are on the crystal's structure and ground state.", "The crystal lies 16 meV per atom above another structure of this formula, one built by analogy with a form of ScTe, in space group P6_3/mmc."]}, "run_times": {"this_property": ["The learned potential PET-OMat, first guess at the structure, which DFT may not use (2 atoms): 7 s on 4 vCPUs (AMD EPYC).", "The learned potential PET-OMat, screening and relaxations of candidate slabs, 3 runs (at most 112 atoms): from 17 s (1 face) to 38 s (7 faces) on 16 vCPUs (AMD EPYC), summing to 75 s.", "r²SCAN relaxation in a fixed cell, 6 runs (cell with vacuum): from 7 s (10 atoms, 100 k-points, 3 steps) to 78 s (20 atoms, 60 k-points, 4 steps) on 16 vCPUs, summing to 3.5 min.", "r²SCAN single point, 7 runs: from 9 s (2 atoms, 4,950 k-points) to 36 s (4 atoms, 3,168 k-points) on 4 vCPUs (AMD EPYC), summing to 2.2 min.", "r²SCAN single point, 4 runs (cell with vacuum): from 8 s (16 atoms, 165 k-points) to 49 s (32 atoms, 88 k-points) on 16 vCPUs, summing to 98 s.", "Together these used 1.9 vCPU-hours.", "These runs were for 6 cuts of its faces together."]}}